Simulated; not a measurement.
{"step": "H in the O vacancy → the vacancy + H on a nearby anion, in a cell of charge +1", "site": "a vacancy of O", "place": "1.6 Å into the amorphous HfO₂ from interface 2, the first interface of SiO₂ with HfO₂", "stack": "HfO₂/SiO₂ on Si(001)", "series": ["the reactions of one O vacancy (at O215, a vacancy of O) in a stack of HfO₂/SiO₂ on Si(001), by the reagent", "the step H in the O vacancy → the vacancy + H on a nearby anion, in a cell of charge +1, at the O vacancy of amorphous HfO₂ in a stack of HfO₂/SiO₂ on Si(001), by its depth at interface 2, the first interface of SiO₂ with HfO₂"], "model": "The clean cell has 289 atoms and is 10.9 × 10.9 Å in the plane. It repeats 16 Å of Si, 6 Å of amorphous SiO₂, 10 Å of amorphous HfO₂ and 6 Å of amorphous SiO₂, with no vacuum. The cell is a periodic stack of 16 Å of Si(001), at its own r²SCAN lattice in the plane, and 10 Å of amorphous HfO₂, of about 9.5 g/cm³, with 6 Å of amorphous SiO₂ between them on each side. The channel's two faces have 24 Si–O and 4 Si–H bonds, and 2 Si–Si between their own atoms. The film has just enough oxygen to close every shell. The learned potentials NEP89 and PET-MAD melted the film and cooled it over about 160 ps, with restraints that kept the faces' chosen bonds, the layers and a small dipole, and kept it from crystallising. It was chosen from several such quenches for a clean gap and a weak field in the channel, in r²SCAN. r²SCAN made and undid 24 defects in it, to let it settle, and relaxed its atoms and its period. A real interface has many local structures, and this is only one model.", "method": "Plane-wave PAW DFT in our DFT code, with waves that fade out about a cutoff of 510 eV and end at 561, the one k-point (¼, ¼, ¼) and 0.01 eV of Gaussian smearing. A model of springs sketched routes for this step, with its possible partners and the sides from which they meet. A learned potential followed those, and proposed 4 routes. The meta-GGA r²SCAN took a single point at each one's top, and relaxed the ends of each, with all atoms free in a fixed lattice. It ran a climbing-image nudged elastic band of five inner images on 1 of them. The screened hybrid HSE06 then relaxed that route's ends and band again. The values in the double range-separated hybrid HISS are single points on HSE06's structures. A charge's periodic images are removed by this study's own solution of Komsa and Pasquarello's model for layered dielectrics. A band edge is the bulk's in the same functional, lined up by the potential in its layer. Every functional's start, top and end were solved with a search for lower electronic states. This is one step at one site of one model, and another mechanism can be lower. The energies have no vibrations, tunnelling or temperature.", "known_errors": "Against 10 measured activation energies of H₂'s reaction with dangling bonds and of the H's loss, with zero-point terms, HSE06 was 0.35 eV off on average (16% of their size). That missed our marks, but beat predicting no change between like cases. The others' mean misses were: HISS 0.36 eV (17%), r²SCAN 0.39 eV (18%). At the Si and Ge of a channel, its barriers counted from H₂ in the gas were on average 0.33 eV too low (21%), and its energies to free an H atom 0.48 eV too high (18%). Some of the measured barriers count from H₂ dissolved in the oxide, which could move that first error by 0.1 eV (6%) either way. Those are all in Si, SiGe, SiC or SiO₂, and no other material's, passivant's or step's energy was checked. In 162 cases drawn at random, a wider search from another seed found a top over 0.1 eV lower in r²SCAN for 11, by up to 1.05 eV (65% of its barrier). In 124 cases, VASP's r²SCAN barrier on the same structures differed by 0.01 eV on average (0.9%).", "notes": ["In r²SCAN the program warned that an end may lie above its minimum, which would make the barrier from it too low.", "The two paths differ in whether Hf174–O263 and Hf239–O286 change, so some of the functionals' spread may come from that."], "conventions": "The reaction energy is the end's less the start's. Each is this route's own local minimum, with the reactants or the products side by side, and their lowest form can lie well under it. Atoms keep their numbers in the clean stack, but for added ones and the site's own H, which follow those, and z runs across the layers. Each near atom is given in one periodic image, so a bond may cross the cell's edge. An IAO charge is an atom's charge in our DFT code's intrinsic atomic orbitals. This thin cell's gap is wider than the bulk's, so it can hold a carrier on atoms that it would leave in a thick layer.", "bonds_in_HSE06": {"broken": ["O121–Hf239", "O132–Hf285", "O179–Hf245", "Hf182–H290", "Hf239–H290", "O244–Hf253"], "formed": ["O121–Hf253", "O132–H290"]}, "barrier_eV": {"HSE06": 2.86, "HISS": 3.08, "r²SCAN": 2.94}, "reverse_barrier_eV": {"HSE06": 0.71, "HISS": 0.8, "r²SCAN": 0.61}, "reaction_energy_eV": {"HSE06": 2.14, "HISS": 2.28, "r²SCAN": 2.34}, "agreement_of_the_functionals": {"spread_of_the_barrier": "0.22 eV, or 8% of HSE06's barrier", "all_give_the_reaction_energy_one_sign": true}, "paths": {"HSE06": {"distance_along_it_angstrom": [0.0, 0.98, 1.99, 3.06, 3.81, 4.62, 5.38], "uncorrected_energy_eV": [0.0, 0.03, 0.45, 2.82, 2.47, 2.15, 2.05], "lengths_angstrom": {"O121–Hf239": [2.23, 2.55, 2.74, 2.73, 2.79, 2.82, 2.84], "O121–Hf253": [2.88, 2.33, 2.22, 2.21, 2.2, 2.19, 2.19], "O132–Hf285": [2.29, 2.36, 3.03, 3.35, 3.41, 3.41, 3.33], "O132–H290": [2.71, 2.61, 2.29, 1.14, 0.98, 0.97, 0.97], "O179–Hf245": [2.75, 2.91, 3.09, 3.12, 3.14, 3.15, 3.15], "Hf182–H290": [1.94, 1.94, 1.93, 2.55, 3.11, 3.82, 4.37], "Hf239–H290": [1.97, 1.93, 1.95, 2.09, 2.48, 2.71, 2.85], "O244–Hf253": [2.43, 2.94, 3.08, 3.1, 3.11, 3.12, 3.1]}}, "r²SCAN": {"distance_along_it_angstrom": [0.0, 1.02, 2.08, 3.11, 4.42, 5.43, 6.61], "uncorrected_energy_eV": [0.0, 0.06, 0.59, 2.91, 2.35, 2.27, 2.26], "lengths_angstrom": {"O121–Hf239": [2.24, 2.54, 2.74, 2.74, 2.83, 2.89, 3.08], "O121–Hf253": [2.89, 2.33, 2.22, 2.2, 2.19, 2.18, 2.13], "O132–Hf285": [2.29, 2.38, 3.09, 3.37, 3.41, 3.36, 3.31], "O132–H290": [2.69, 2.59, 2.22, 1.12, 0.97, 0.97, 0.98], "Hf174–O263": [3.8, 3.68, 3.5, 3.43, 3.4, 2.95, 2.36], "O179–Hf245": [2.72, 2.89, 3.09, 3.11, 3.14, 3.16, 3.18], "Hf182–H290": [1.93, 1.94, 1.94, 2.61, 3.73, 4.44, 4.72], "Hf239–O286": [3.72, 3.48, 3.32, 3.33, 3.43, 3.22, 2.73], "Hf239–H290": [1.97, 1.93, 1.95, 2.12, 2.68, 2.83, 2.86], "O244–Hf253": [2.38, 2.9, 3.06, 3.07, 3.09, 3.13, 3.18]}}}, "hydrogen's_vibrations_in_r²SCAN": {"moving_atoms_with_all_others_held": ["H290"], "harmonic_modes_per_cm": {"start": [684, 856, 1796], "top": ["631i", 1166, 1689], "end": [604, 1039, 3425]}, "zero_point_energy_to_add_eV": {"barrier": {"H": -0.03, "D": -0.021}, "reverse_barrier": {"H": -0.137, "D": -0.097}, "reaction_energy": {"H": 0.107, "D": 0.076}}}, "rates": {"about": "Estimates as (kT/h) exp(−barrier/kT), with any zero-point term above, and with no entropy or tunnelling. They are for atoms that already lie as at that end, so the supply of a reactant isn't in them. A barrier under 0.15 eV has none, nor has a path with no top between its ends, or an end that is held or that lies over a dip. The isotope ratio is from the harmonic partition functions of the modes above. An error of 0.1 eV is a factor of 18 at 125 °C, and of 6 at 400 °C.", "forward at 125 °C": {"log10_per_second": {"HSE06": -22.9, "HISS": -25.7, "r²SCAN": -23.9}, "spread_in_decades": 2.8, "rate_over_that_with_D_for_every_moving_H": 1.5}, "forward at 400 °C": {"log10_per_second": {"HSE06": -8.0, "HISS": -9.7, "r²SCAN": -8.6}, "spread_in_decades": 1.7, "rate_over_that_with_D_for_every_moving_H": 1.4}, "reverse at 125 °C": {"log10_per_second": {"HSE06": 5.7, "HISS": 4.5, "r²SCAN": 6.9}, "spread_in_decades": 2.4, "rate_over_that_with_D_for_every_moving_H": 3.6}, "reverse at 400 °C": {"log10_per_second": {"HSE06": 8.9, "HISS": 8.2, "r²SCAN": 9.6}, "spread_in_decades": 1.4, "rate_over_that_with_D_for_every_moving_H": 2.3}}, "electrons_in_HSE06": {"gap of Si, eV": 1.13, "start": {"iao_charges": {"H290": -0.31, "Hf182": 1.54, "Hf239": 1.56, "Hf274": 1.53, "O132": -0.86}}, "top": {"iao_charges": {"H290": 0.21, "Hf182": 1.25, "Hf239": 1.34, "Hf274": 1.54, "O132": -0.81}, "localised orbitals over the valence edge of Si": [{"eV": -0.37, "spin": "both", "filling": 1.0, "largest_shares": {"H290": 0.26, "Hf182": 0.23, "Hf239": 0.16, "O132": 0.09}}, {"eV": 2.1, "spin": "both", "filling": 0.0, "largest_shares": {"Hf208": 0.13, "Hf239": 0.1, "Hf182": 0.09, "Hf140": 0.08}}]}, "end": {"iao_charges": {"H290": 0.42, "Hf182": 1.2, "Hf239": 1.32, "Hf274": 1.53, "O132": -0.79}, "localised orbitals over the valence edge of Si": [{"eV": -0.15, "spin": "both", "filling": 1.0, "largest_shares": {"Hf182": 0.35, "Hf239": 0.3, "O286": 0.06}}, {"eV": 1.99, "spin": "both", "filling": 0.0, "largest_shares": {"Hf239": 0.17, "Hf208": 0.16, "Hf182": 0.12, "Hf140": 0.05}}]}}, "ends_in_HSE06": {"start": [{"atom": "H290", "bonds_angstrom": {"Hf182": 1.942, "Hf239": 1.966}, "bond_angles_degrees": [165.6]}, {"atom": "Hf182", "bonds_angstrom": {"H290": 1.942, "O164": 1.956, "O263": 2.02, "O286": 2.051, "O125": 2.166, "O195": 2.18}}, {"atom": "Hf239", "bonds_angstrom": {"O241": 1.959, "H290": 1.966, "O231": 2.021, "O256": 2.063, "O132": 2.162, "O121": 2.23, "O273": 2.663}}, {"atom": "Hf274", "bonds_angstrom": {"O151": 1.974, "O263": 2.05, "O273": 2.07, "O196": 2.112, "O279": 2.13, "O165": 2.257}}, {"atom": "O132", "bonds_angstrom": {"Si271": 1.613, "Hf239": 2.162, "Hf285": 2.294}, "bond_angles_degrees": [93.6, 98.9, 144.7]}], "end": [{"atom": "H290", "bonds_angstrom": {"O132": 0.972}}, {"atom": "Hf182", "bonds_angstrom": {"O164": 1.969, "O286": 1.994, "O263": 2.042, "O125": 2.212, "O195": 2.647, "Hf239": 3.324}}, {"atom": "Hf239", "bonds_angstrom": {"O241": 1.993, "O231": 2.006, "O256": 2.011, "O273": 2.389, "O132": 2.4, "Hf182": 3.324}}, {"atom": "Hf274", "bonds_angstrom": {"O151": 1.989, "O263": 2.05, "O273": 2.094, "O196": 2.096, "O279": 2.117, "O165": 2.235}}, {"atom": "O132", "bonds_angstrom": {"H290": 0.972, "Si271": 1.647, "Hf239": 2.4}, "bond_angles_degrees": [107.7, 114.8, 125.0]}]}, "near_atoms_in_HSE06_angstrom": {"start": {"H290": [0.2, -1.03, 0.76], "O132": [-1.55, 0.98, 0.29], "Hf239": [-1.76, -1.14, 0.62], "Si271": [-0.51, 2.21, 0.23], "O127": [0.86, 1.92, -0.54], "Hf182": [2.06, -1.24, 1.27], "O164": [2.55, -0.82, -0.58], "O241": [-1.57, -1.49, -1.3], "O225": [-0.57, 2.49, 1.87], "O263": [1.36, 0.2, 2.49], "O231": [-3.08, -0.19, 1.82], "O286": [1.46, -3.05, 0.52], "O273": [-0.87, -1.34, 3.13], "O143": [-1.11, 3.6, -0.36], "O120": [-1.85, -0.27, -3.62], "Si254": [-2.48, -1.34, -2.62], "O256": [-1.73, -3.08, 1.33], "Hf285": [-2.57, 1.75, 2.19], "O236": [-0.57, 1.97, -3.47], "Hf274": [0.04, 0.26, 4.06], "O125": [1.67, -2.57, 2.93], "Hf144": [2.9, 1.55, 2.84], "Hf208": [0.15, -3.84, 1.93], "O121": [-3.8, -1.91, 0.15], "Si119": [-1.83, 1.22, -4.19], "O183": [-4.02, 2.67, 1.12], "Hf253": [-5.03, -0.44, 2.31], "O179": [-4.38, 1.2, 3.37], "Hf245": [-4.88, 3.82, 2.72], "O244": [5.4, -0.69, 4.68]}, "top, those over 0.1 Å from the start": {"H290": [0.0, 0.0, 0.0], "O132": [-0.91, 0.64, -0.24], "Hf239": [-1.52, -1.21, 0.78], "Si271": [-0.39, 2.15, 0.1], "O127": [1.04, 2.09, -0.6], "Hf182": [1.88, -1.27, 1.17], "O241": [-1.68, -1.78, -1.12], "O225": [-0.61, 2.26, 1.75], "O263": [1.52, 0.06, 2.66], "O231": [-2.88, 0.08, 1.45], "O286": [1.27, -3.05, 0.44], "O273": [-0.93, -1.33, 3.03], "O143": [-1.2, 3.47, -0.39], "O120": [-1.72, -0.27, -3.34], "Si254": [-2.41, -1.46, -2.52], "Hf285": [-2.62, 1.86, 2.37], "O125": [1.59, -2.67, 2.86], "Hf144": [3.01, 1.49, 2.83], "Hf208": [0.13, -3.96, 1.91], "O121": [-4.14, -1.83, 0.34], "Si119": [-1.75, 1.15, -4.09], "Hf253": [-4.89, -0.5, 1.94], "O179": [-4.32, 0.95, 3.3], "Hf245": [-4.96, 3.94, 2.67], "O244": [5.46, -0.7, 4.99]}, "end, those over 0.1 Å from the start": {"H290": [-1.13, 0.59, -1.42], "O132": [-1.26, 0.83, -0.49], "Hf239": [-1.45, -1.21, 0.77], "Si271": [-0.45, 2.17, 0.01], "O127": [0.98, 1.99, -0.67], "Hf182": [1.85, -1.3, 1.17], "O164": [2.34, -0.8, -0.67], "O241": [-1.68, -1.75, -1.13], "O225": [-0.66, 2.16, 1.64], "O263": [1.51, 0.07, 2.65], "O231": [-2.84, 0.04, 1.49], "O286": [1.52, -3.14, 0.49], "O120": [-1.75, -0.19, -3.2], "Si254": [-2.46, -1.47, -2.51], "Hf285": [-2.62, 1.84, 2.38], "O125": [1.6, -2.65, 2.9], "Hf144": [3.01, 1.49, 2.82], "O121": [-4.19, -1.83, 0.34], "Si119": [-1.77, 1.17, -4.09], "Hf253": [-4.86, -0.51, 1.95], "O179": [-4.3, 0.95, 3.32], "Hf245": [-4.95, 3.95, 2.65], "O244": [5.47, -0.7, 5.0]}}, "other_routes_in_r²SCAN": ["Its end relaxed to the start's bonds, or most of the way."], "run_times": ["r²SCAN relaxation in our DFT code (289 atoms): 156 s on 16 vCPUs (AMD EPYC).", "r²SCAN single point with a search for lower states in our DFT code (289 atoms): 184 s on 32 vCPUs (AMD EPYC).", "sketches of the reaction's routes from a model of springs: 5 s on 2 vCPUs (AMD EPYC).", "searches for saddles and their ends with a learned potential, and not DFT (289 atoms): 29 s on one shared H100.", "r²SCAN single point in our DFT code, 4 runs (289 atoms): 98 to 112 s each on 16 vCPUs (AMD EPYC, Intel Xeon).", "r²SCAN relaxation of a reaction's end in our DFT code, 8 runs (289 atoms): 323 to 500 s each on 16 vCPUs (AMD EPYC, Intel Xeon).", "r²SCAN elastic band in our DFT code (289 atoms): 1,655 s on 32 vCPUs (AMD EPYC 9755).", "r²SCAN single point with a search for lower states in our DFT code, 3 runs (289 atoms): 20 to 41 s each on one H100.", "HSE06 relaxation in our DFT code (289 atoms): 481 s on 32 vCPUs (AMD EPYC).", "HSE06 single point with a search for lower states in our DFT code, 4 runs (289 atoms): 74 to 97 s each on one H100.", "HSE06 relaxation of a reaction's end in our DFT code, 2 runs (289 atoms): 39 to 51 s each on one H100.", "HSE06 elastic band in our DFT code (289 atoms): 195 s on one H100.", "HISS single point with a search for lower states in our DFT code, 3 runs (289 atoms): 109 to 119 s each on one H100.", "HISS single point with a search for lower states in our DFT code (289 atoms): 100 s on one H200.", "r²SCAN displacements of hydrogen in our DFT code, 3 runs (289 atoms): 293 to 767 s each on 16 vCPUs (AMD EPYC, Intel Xeon)."]}